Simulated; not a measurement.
{"formula": "SrCu3Ti4O12", "space_group": "Im-3", "property": "electric field gradients and quadrupole couplings", "method": {"name": "r²SCAN+U (U = 3 eV on Cu and 1.4 eV on Ti)", "program": "dft", "known_error": "In our tests on 74 crystals, none a known magnet or with a U, 83 quadrupole couplings lay typically 10% from the measured ones, but small ones can be far off, and in four salts with nearly degenerate d orbitals Fe's Mössbauer splittings were mostly 1.6 to 3 times too large."}, "notes": ["The gradients are for atoms at rest. Vzz is the tensor's principal value of largest size. A coupling is the size of eQVzz/h, for the isotope's tabulated quadrupole moment Q (Stone, IAEA, INDC(NDS)-0833, 2021).", "The gradients are those of the magnetic state, whose order, uneven filling of the orbitals or slight distortion can give a site a gradient or an asymmetry that the structure's symmetry forbids. Where it makes a site's atoms differ, the largest is given. An NQR line leaves out the hyperfine field of that order, which would split it.", "The remaining notes are on the crystal's structure and ground state.", "In our tests on ten oxides and oxychlorides of divalent Cu, the gap in r²SCAN with a U missed measured ones by 0.4 eV on average, and was from 1.0 too narrow to 0.4 too wide.", "r²SCAN+U can choose the wrong magnetic order, or give one to a crystal that really has none."], "caution": "The crystal's structure or ground state is in some doubt; see the notes after the results.", "structure": {"cell": {"a": 7.437}, "sites": [["Sr", "2a", 0, 0, 0], ["Cu", "6b", 0, 0.5, 0.5], ["Ti", "8c", 0.25, 0.25, 0.25], ["O", "24g", 0, 0.1805, 0.3049]], "relaxed_in": "r²SCAN+U (U = 3 eV on Cu and 1.4 eV on Ti)", "starting_structure": "a calculated one from the Materials Project"}, "values": {"sites": {"Sr": {"Vzz_1e21_V_per_m2": 0.0}, "Cu": {"Vzz_1e21_V_per_m2": -12.1, "asymmetry": 0.1, "Vzz_axis": "along ⟨100⟩", "isotope": "63Cu", "quadrupole_coupling_size_MHz": 64.6, "highest_NQR_line_MHz": 32.4}, "Ti": {"Vzz_1e21_V_per_m2": -0.25, "asymmetry": 0.0, "isotope": "49Ti", "quadrupole_coupling_size_MHz": 1.47, "highest_NQR_line_MHz": 0.315}, "O": {"Vzz_1e21_V_per_m2": -3.7, "asymmetry": 0.62, "isotope": "17O", "quadrupole_coupling_size_MHz": 2.29, "highest_NQR_line_MHz": 0.645}}}, "ground_state": {"method": "r²SCAN+U", "program": "dft", "energy_above_hull_meV_per_atom": 10, "magnetic_order": "antiferromagnetic"}, "notes_on_the_results": {"notes": ["Among the atoms of Cu, Vzz lies along 3 different directions.", "By Löwdin's projections, Cu's d orbitals hold 9.27 electrons, and dxy + dx²−y² − (dxz + dyz)/2 − dz² is −0.64, with z along the axis of Vzz. These counts move charge from anions to cations, so they compare only between sites with like neighbours, and to about 0.03 electron. A positive imbalance makes Vzz more positive, but uneven p orbitals, which aren't counted, often outweigh it.", "The remaining notes are on the crystal's structure and ground state.", "The electrons with a U may settle in several states, and this is the lowest that a search found in this cell."]}, "run_times": {"this_property": ["r²SCAN+U single point with electric field gradients (40 atoms, 108 k-points, spin-polarised): 20 s on 16 vCPUs (AMD EPYC).", "r²SCAN+U single point (40 atoms, 108 k-points, spin-polarised): 24 s on 16 vCPUs (AMD EPYC).", "Together these used 12 vCPU-minutes."]}}